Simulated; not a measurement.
{"formula": "K2BaHgSb2", "space_group": "Pmc2_1", "property": "refractive index and optical absorption", "method": {"name": "r²SCAN+rVV10 by independent particles, moved to HSE06's gap, without excitons, local fields, phonons or spin–orbit coupling", "program": "dft"}, "notes": ["The remaining notes are on the crystal's structure and ground state.", "With spin–orbit coupling a gap in r²SCAN+rVV10 is usually too narrow, so it needn't be nearer the real one than the gap without."], "caution": "Some of these results are doubtful; see the notes after them.", "values": {"refractive_index_at_589_nm": null, "onset_of_direct_absorption_at_1_per_μm_eV": null}, "structure": {"cell": {"a": 5.013, "b": 9.794, "c": 8.574}, "sites": [["K", "2a", 0, 0.1619, 0], ["K", "2b", 0.5, 0.0753, 0.3274], ["Ba", "2a", 0, 0.454, 0.3527], ["Hg", "2b", 0.5, 0.3226, 0.6898], ["Sb", "2a", 0, 0.1776, 0.6094], ["Sb", "2b", 0.5, 0.384, 0.0684]], "relaxed_in": "r²SCAN+rVV10", "starting_structure": "a calculated one, made by putting other elements into a structure from the Materials Project or the Crystallography Open Database and relaxing it with the learned potential PET-OMat"}, "ground_state": {"method": "r²SCAN+rVV10", "program": "dft", "energy_above_hull_meV_per_atom": 0, "magnetic_order": "none"}, "notes_on_the_results": {"notes": ["The unshifted direct gap is under 0.15 eV. The dipoles grow as one over that gap, and a shift doesn't shrink them, so the absorption near the edge can be far too high. So none of the figures in these notes is given as a value.", "Optical spectrum by independent particles, in the DFT code with r²SCAN+rVV10, without excitons, local fields, phonons or spin–orbit coupling. Every transition is moved up by 0.20 eV, which makes the least direct gap 0.33 eV, as in HSE06. That is also its band gap, to within 0.02 eV.", "The transition across r²SCAN+rVV10's least direct gap, at Γ, is weak: its Kane energy 2|p|²/m is 0.82 eV, as a mean over polarisations (2.5 along a, 0.00 along b and 0.00 along c). The first one at that point whose mean Kane energy is 1 eV or more lies 0.29 eV higher.", "Averaged over polarisations, absorption reaches 1 per μm (10⁴ cm⁻¹) at 0.41 eV, which is 0.10 eV above the band gap of 0.31 eV, and 10 per μm at 1.54 eV. At 589 nm (2.10 eV) it is 32 per μm.", "Some polarisation reaches 1 per μm at 0.35 eV, and at 0.66 eV all of them do, a spread of 0.30 eV. By axis, it is first reached at 0.35 eV along a, 0.66 eV along b and 0.41 eV along c.", "Up to 7 eV, the mean ε₂, smoothed by 0.1 eV, has peaks of 13 at 2.2 eV and 11 at 3.4 eV.", "With the ions held, the mean permittivity is 12.39 in the static limit, for a long-wave index of 3.52 and a birefringence of 0.432. At 589 nm the mean refractive index is 3.76 (4.35 along a, 3.31 along b and 3.65 along c), with a birefringence of 1.033. That photon's energy lies above the direct gap, so the index there is the real part of a complex one, and can change fast with the wavelength. The mean index doesn't rise from 656 nm to 486, where it is 4.07 and 3.16, so it has no Abbe number.", "Sunlight (AM1.5G) offers 68.8 mA/cm² above the band gap of 0.31 eV, of which a film 500 nm thick on a mirror, with no reflection at its front, absorbs 65.3. With only the radiative loss of a perfect absorber with that gap, the film's efficiency would be 5.4%.", "The shift exceeds the gap that it corrects, so the strength of the absorption near the edge is uncertain. If p, d or f levels of Hg and Sb form a band edge, spin–orbit coupling mixes them, which can brighten a weak or forbidden transition, though not one that parity forbids, and can shrink the spread between polarisations.", "The remaining notes are on the crystal's structure and ground state.", "In r²SCAN+rVV10, a gap as narrow as this crystal's is often half the real one, or less."], "on_the_method": {"known_error": "Our tests don't cover a spectrum that fails its checks."}}, "run_times": {"this_property": ["HSE06 single point (12 atoms, 32 k-points): 31 s on 16 vCPUs (Intel Xeon).", "HSE06 single point with band energies, 2 runs (12 atoms, 32 k-points, bands at 4 k-points): 54 to 67 s each on 16 vCPUs (Intel Xeon).", "r²SCAN+rVV10 single point with independent-particle optics (12 atoms, 72 k-points, 160 bands, k·p interpolation between the k-points): 4.3 min on 4 vCPUs (Intel Xeon).", "r²SCAN+rVV10 single point with independent-particle optics (12 atoms, 72 k-points, 1 k-point for the optics, 27 empty bands): 2.4 min on 4 vCPUs (Intel Xeon).", "Together these used 67 vCPU-minutes."]}}